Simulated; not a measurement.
{"formula": "NdRu2B2", "space_group": "Fddd", "property": "Mössbauer parameters", "of": {"nucleus": "99Ru"}, "method": {"name": "r²SCAN", "program": "our DFT code", "known_error": "In our tests its isomer shifts missed 11 measured ones by 0.06 mm/s on average, of a range of 1.9."}, "notes": ["The parameters are for atoms at rest. Velocities are for the γ ray of 89.4 keV. The coupling is eQVzz, for the excited level's tabulated quadrupole moment Q of +231 mb (Stone, IAEA, INDC(NDS)-0833, 2021).", "The isomer shift is against Ru metal, from the density at the nucleus by a straight line that is fitted to the measured shifts of 11 sites. Four of those are complex ions, which we calculated in salts of our own choice. We haven't compared this nucleus's calculated couplings with measured ones. Any hyperfine field from the 4f moments of Nd is left out.", "The remaining notes are on the crystal's structure and ground state.", "Nd is calculated as trivalent, with its 4f electrons held in the core, so their moment and levels are left out. Its PAW file is pslibrary's, regenerated with an added f projector that was set by agreement with VASP."], "values": {"sites": {"Ru": {"isomer_shift_mm_per_s": 0.0, "quadrupole_coupling_mm_per_s": 0.93, "Vzz_1e21_V_per_m2": 12.0, "asymmetry": 0.58, "Vzz_axis": "at 64° to its shortest bond (to B)"}}}, "structure": {"origin_choice": 2, "cell": {"a": 6.514, "b": 9.114, "c": 9.968}, "sites": [["Nd", "8a", 0.125, 0.125, 0.125], ["Ru", "16g", 0.125, 0.125, 0.4883], ["B", "16f", 0.125, 0.4428, 0.125]], "relaxed_in": "r²SCAN", "starting_structure": "a calculated one from the Materials Project"}, "ground_state": {"method": "r²SCAN", "program": "our DFT code", "energy_above_hull_meV_per_atom": 0, "magnetic_order_without_4f_moments": "none"}, "notes_on_the_results": {"notes": ["By Löwdin's projections, Ru's d orbitals hold 7.26 electrons, and dxy + dx²−y² − (dxz + dyz)/2 − dz² is −0.21, with z along the axis of Vzz. These counts move charge from anions to cations, so they compare only between sites with like neighbours, and to about 0.03 electron. A positive imbalance makes Vzz more positive, but uneven p orbitals, which aren't counted, often outweigh it."]}, "run_times": {"this_property": ["Our DFT code, r²SCAN single point with electric field gradients, 2 runs (10 atoms): 11 s (1,372 k-points) and 17 s (2,592 k-points) on 16 vCPUs (AMD EPYC).", "Our DFT code, r²SCAN single point (10 atoms, 576 k-points): 26 s on 4 vCPUs (AMD EPYC).", "Together these used 9.2 vCPU-minutes."]}}